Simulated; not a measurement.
{"formula": "Nd3AgSiSe7", "space_group": "P6_3", "property": "electric field gradients and quadrupole couplings", "method": {"name": "r²SCAN+rVV10", "program": "our DFT code", "known_error": "In our tests on 74 crystals, 83 quadrupole couplings of various elements lay typically 10% from the measured ones, and within 25% four times in five, though small ones can be far off."}, "notes": ["The gradients are for atoms at rest. Vzz is the tensor's principal value of largest size. A site's number counts its element's sites in the structure's order.", "The remaining notes are on the crystal's structure and ground state.", "Nd is calculated as trivalent, with its 4f electrons held in the core, so their moment and levels are left out. Its PAW file is pslibrary's, regenerated with an added f projector that was set by agreement with VASP.", "r²SCAN+rVV10 puts Cu's and Ag's filled d levels too high, so such a compound's gap is typically 0.6 to 1.1 eV too narrow, and can close."], "structure": {"cell": {"a": 10.673, "c": 6.009}, "sites": [["Ag", "2a", 0, 0, 0], ["Nd", "6c", 0.127, 0.358, 0.0452], ["Si", "2b", "1/3", "2/3", 0.6351], ["Se", "2b", "1/3", "2/3", 0.2614], ["Se", "6c", 0.0956, 0.2703, 0.5295], ["Se", "6c", 0.1081, 0.5855, 0.7837]], "relaxed_in": "r²SCAN+rVV10", "starting_structure": "a calculated one from the Materials Project"}, "values": {"sites": {"Ag": {"Vzz_1e21_V_per_m2": 16.0, "asymmetry": 0.0, "Vzz_axis": "along c"}, "Nd": {"Vzz_1e21_V_per_m2": null}, "Si": {"Vzz_1e21_V_per_m2": -0.89, "asymmetry": 0.0}, "Se1": {"Vzz_1e21_V_per_m2": 23.3, "asymmetry": 0.0}, "Se2": {"Vzz_1e21_V_per_m2": 7.12, "asymmetry": 0.74}, "Se3": {"Vzz_1e21_V_per_m2": 24.9, "asymmetry": 0.09}}}, "ground_state": {"method": "r²SCAN+rVV10", "program": "our DFT code", "energy_above_hull_meV_per_atom": 0, "magnetic_order_without_4f_moments": "none"}, "notes_on_the_results": {"notes": ["In 10²¹ V/m², Vzz comes out as −7.04 (asymmetry 0.73) at Nd. That isn't given as a value, since the 4f electrons are frozen as a round shell, which leaves out their own gradient.", "By Löwdin's projections, Ag's d orbitals hold 9.82 electrons, and dxy + dx²−y² − (dxz + dyz)/2 − dz² is −0.06, with z along the axis of Vzz. These counts move charge from anions to cations, so they compare only between sites with like neighbours, and to about 0.03 electron. A positive imbalance makes Vzz more positive, but uneven p orbitals, which aren't counted, often outweigh it."]}, "run_times": {"this_property": ["Our DFT code, r²SCAN+rVV10 single point with electric field gradients (24 atoms, 96 k-points): 38 s on 16 vCPUs (AMD EPYC).", "Our DFT code, r²SCAN+rVV10 single point (24 atoms, 96 k-points): 47 s on 16 vCPUs (AMD EPYC).", "Together these used 23 vCPU-minutes."]}}